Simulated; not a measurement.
{"formula": "LaCo3P2", "space_group": "Pmmn", "property": "orbital make-up of the electronic states", "method": {"name": "r²SCAN, with Löwdin's projections of the states", "program": "our DFT code", "known_error": "In our tests on 61 crystals, our DFT code and VASP agreed within 0.05 eV on a centre and 1 point on a share nine times in ten, but another choice of orbitals often changes a share by 10 to 60% of itself, and typically moves a centre by 0.1 eV, or by 0.3 for an early metal's d and 0.7 for a metal's p."}, "notes": ["Our DFT code projects the states on free atoms' orbitals, made orthogonal by Löwdin's method, and our own script averages over energy, so counts and shares are approximate.", "A shell's centre is the mean energy of the middle 80% of its filled states, over all its element's atoms, and its marks are the means around their 10% and 90% points. Its count includes its share of the bonds, so a formally empty shell has one too.", "Energies are from the Fermi level, and states are counted down to −12 eV, or −17 for La 5d and P 3p. A shell may have gaps between its marks, so its centre is a mean and needn't be a level. Weight in a distant band can pull a mark far out, and the centre too.", "Densities of states are of both spins, and are converged to about 5%, except beside narrow peaks and in dips. Those at the Fermi level are averaged over about 0.1 eV, so beside a steep edge they take in its tail.", "The rest of the states lies in shells that aren't named, such as most elements' outer s, or in no orbital, as between the atoms. Most metals' empty p shells aren't projected on, so their neighbours' counts and shares take in part of that weight.", "The d shell of La is wide enough to take in part of the neighbours' states, so its weight in the filled states and at the Fermi level can be too high.", "The f shell of La is empty in the free atom, so its count is mixed in from other states, and its weight in the filled states and at the Fermi level depends much on the projection.", "The remaining notes are on the crystal's structure and ground state.", "r²SCAN puts the magnetic metals Cr, Fe and Co too low in energy beside many of their compounds, so one that has been made can seem unstable, most of all where that element is among its competing phases.", "r²SCAN can give a metal moments that are too large, or that the real one lacks, and can choose the wrong order."], "structure": {"origin_choice": 2, "cell": {"a": 3.828, "b": 10.601, "c": 12.464}, "sites": [["La", "2a", 0.25, 0.25, 0.02], ["La", "4e", 0.25, 0.0669, 0.2921], ["Co", "2a", 0.25, 0.25, 0.4872], ["Co", "2b", 0.25, 0.75, 0.3504], ["Co", "2b", 0.25, 0.75, 0.7946], ["Co", "4e", 0.25, 0.1354, 0.7847], ["Co", "4e", 0.25, 0.5494, 0.0716], ["Co", "4e", 0.25, 0.5836, 0.5034], ["P", "2b", 0.25, 0.75, 0.1662], ["P", "2b", 0.25, 0.75, 0.6115], ["P", "4e", 0.25, 0.0977, 0.6009], ["P", "4e", 0.25, 0.549, 0.8891]], "relaxed_in": "r²SCAN", "starting_structure": "a guess, made by putting other elements into another crystal's structure, and relaxing or resizing it with learned potentials"}, "values": {"filled_shells": {"La 5d": {"electrons_per_atom": 2.5, "centre_eV": -3.3, "lower_mark_eV": null, "upper_mark_eV": -0.5}, "La 4f": {"electrons_per_atom": 0.3, "centre_eV": -1.97, "lower_mark_eV": -5.6, "upper_mark_eV": -0.3}, "Co 3d": {"electrons_per_atom": 7.9, "centre_eV": -1.99, "lower_mark_eV": -4.4, "upper_mark_eV": -0.7}, "P 3p": {"electrons_per_atom": 3.7, "centre_eV": -4.71, "lower_mark_eV": -6.8, "upper_mark_eV": -2.1}}, "states_at_the_fermi_level_per_eV_per_atom": 0.54, "mean_states_per_eV_per_atom_in_ranges_from_the_fermi_level": {"−1.5 to 0 eV": 1.22, "−0.3 to 0 eV": 0.56, "0 to 0.3 eV": 0.52, "0 to 1.5 eV": 0.57}, "shares_at_the_fermi_level_percent": {"Co 3d": 61, "La 5d": 15, "P 3p": 14, "La 4f": 3, "the rest": 7}, "states_at_the_fermi_level_per_eV_per_atom_of_its_element": {"La 5d": 0.49, "La 4f": 0.088, "Co 3d": 0.65, "P 3p": 0.23}}, "ground_state": {"method": "r²SCAN", "program": "our DFT code", "energy_above_hull_meV_per_atom": 73, "magnetic_order": "ferrimagnetic"}, "notes_on_the_results": {"notes": ["Part of La 5d lies far down, among the s bands, which pull its lower mark down to −9.8 eV, so that isn't given as a value.", "Within 1.5 eV of the Fermi level the density of states, per eV and atom and averaged over about 0.1 eV, is highest (1.96) at −1.25 eV. It stays above half of that from −2.68 to −0.48 eV, which reaches beyond those 1.5 eV. Within 1.5 eV of the Fermi level it is lowest (0.49) at +0.15 eV."]}, "run_times": {"this_property": ["Our DFT code, r²SCAN single point with density of states (36 atoms, 108 k-points, 714-point k-mesh for the density of states, spin-polarised): 5.1 min on 16 vCPUs (AMD EPYC)."]}}